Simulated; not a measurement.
{"formula": "Nb4W3Cr", "space_group": "P4/mmm", "property": "relaxed structure and formation energy", "method": {"name": "r²SCAN", "program": "dft", "known_error": "On magnetic metals in our tests, it missed measured formation enthalpies by 0.08 eV per atom and volumes by 2% on average. Its competing phases and elements may have used any of our builds. Put on one zero, their energies agreed within 0.13 meV per atom in nine of ten, but about one magnetic run in fifty ended in another state."}, "notes": ["A learned potential took the relaxation's first steps, and DFT finished it. No distortion of lower symmetry was looked for, except any that an order of spins or orbitals brings, so the crystal may be unstable against one.", "The values with spin–orbit coupling rest on a further run, with no atom moved and the spins started along c. All the others leave it out.", "The hull is built from a list of measured and predicted phases of these elements, in the same method. Most of those were relaxed by a learned potential and then loosely by DFT, which in a few left the potential's cell as it was.", "In our tests the cohesive energies of 22 transition metals missed by 0.4 eV per atom on average, and a compound carries its elements' errors in proportion.", "The states at the Fermi level are averaged over about 0.1 eV.", "A label such as Nb1 counts that element's sites, in the structure's order.", "The formation energy is relative to bcc Nb, bcc W and antiferromagnetic bcc Cr.", "Our list of phases has no other structure of this formula, so none was compared.", "r²SCAN puts the magnetic metals Cr, Fe and Co too low in energy beside many of their compounds, so one that has been made can seem unstable, most of all where that element is among its competing phases. In our tests, the formation energies of CoSb, Co₂P, Zr₂Co, HfCo₂, FeGe, FeSi and Cr₃Si lay about 0.1 to 0.2 eV per atom above measured ones, but those of Pt's alloys with Cr or Fe (CrPt₃, FePt, FePt₃ and Fe₃Pt) lay about as far below.", "r²SCAN can give a metal moments that are too large, or that the real one lacks, and can choose the wrong order."], "caution": "Some of these results are doubtful; see the notes after them.", "structure": {"cell": {"a": 3.201, "c": 12.79}, "sites": [["Nb", "2g", 0, 0, 0.1272], ["Nb", "2g", 0, 0, 0.3805], ["W", "1c", 0.5, 0.5, 0], ["W", "2h", 0.5, 0.5, 0.2539], ["Cr", "1d", 0.5, 0.5, 0.5]], "relaxed_in": "r²SCAN", "before_relaxation": {"source": "a calculated one from the Alexandria database", "space_group": "P4/mmm", "cell": {"a": 3.217, "c": 12.839}, "sites": [["Nb", "2g", 0, 0, 0.1274], ["Nb", "2g", 0, 0, 0.3814], ["W", "1c", 0.5, 0.5, 0], ["W", "2h", 0.5, 0.5, 0.2544], ["Cr", "1d", 0.5, 0.5, 0.5]]}}, "values": {"formation_energy_eV_per_atom": 0.035, "energy_above_hull_meV_per_atom": 79, "cohesive_energy_eV_per_atom": 6.6, "band_gap_eV": 0.0, "states_at_fermi_level_per_eV_per_atom": 0.72, "unenhanced_sommerfeld_coefficient_mJ_per_K2_per_mol_of_atoms": 1.71, "density_g_per_cm3": 12.35, "volume_Å3_per_atom": 16.39, "magnetic_order": "antiferromagnetic", "kind_of_order_is_decided_in_this_method": false, "net_moment_μB_per_formula_unit": 0.0, "formation_energy_with_spin_orbit_eV_per_atom": 0.045, "band_gap_with_spin_orbit_eV": 0.0, "states_at_fermi_level_with_spin_orbit_per_eV_per_atom": 0.72, "dimensions_of_bonding": 3, "is_polar": false, "nearest_neighbours_Å": {"Nb–Cr": 2.73, "Nb–W": 2.78}, "neighbours": {"Nb1": "8 W (4 at 2.78 and 4 at 2.79 Å) and 6 Nb (4 at 3.20, 1 at 3.24 and 1 at 3.25 Å)", "Nb2": "4 Cr at 2.73 Å, 4 W at 2.78 Å and 6 Nb (1 at 3.06, 4 at 3.20 and 1 at 3.24 Å)", "W1": "8 Nb at 2.79 Å and 6 W (4 at 3.20 and 2 at 3.25 Å)", "W2": "8 Nb at 2.78 Å, 1 Cr at 3.15 Å and 5 W (4 at 3.20 and 1 at 3.25 Å)", "Cr": "8 Nb at 2.73 Å, 2 W at 3.15 Å and 4 Cr at 3.20 Å"}, "lowest_mixture_of_other_formulas": [{"formula": "NbW", "space_group": "Fd-3m", "share_of_atoms": 0.75, "formation_energy_eV_per_atom": -0.058, "structure_is_from": "OQMD"}, {"formula": "Cr", "share_of_atoms": 0.125}, {"formula": "Nb", "share_of_atoms": 0.125}], "energy_above_that_mixture_meV_per_atom": 79}, "notes_on_the_results": {"notes": ["The magnetic order is undecided, since the lowest states are too close to rank with confidence."]}, "run_times": {"relaxation_and_ground_state": ["The learned potential PET-OMat, first guess at the structure, which DFT may not use (8 atoms): 11 s on 4 vCPUs (AMD EPYC).", "r²SCAN single point, 10 runs: from 12 s (8 atoms, 64 k-points, spin-polarised) to 79 s (16 atoms, 128 k-points, spin-polarised, light settings) on 4 vCPUs (Intel Xeon), summing to 6.7 min.", "r²SCAN single point, 7 runs (spin-polarised): from 17 s (16 atoms, 128 k-points, light settings) to 78 s (32 atoms, 64 k-points, light settings) on 16 vCPUs (Intel Xeon), summing to 4.7 min.", "r²SCAN relaxation, 5 runs (spin-polarised): from 17 s (8 atoms, 256 k-points, 5 steps) to 77 s (16 atoms, 320 k-points, 4 steps) on 16 vCPUs (Intel Xeon), summing to 3.1 min.", "r²SCAN relaxation (8 atoms, 256 k-points, 5 steps): 17 s on 4 vCPUs (Intel Xeon).", "r²SCAN single point, 2 runs (spin-polarised, light settings): 36 s (8 atoms, 256 k-points) and 94 s (16 atoms, 128 k-points) on 4 vCPUs (Intel Xeon).", "r²SCAN single point with band energies (16 atoms, 338 k-points, bands at 102 k-points, spin-polarised): 53 s on 16 vCPUs (Intel Xeon).", "r²SCAN single point with density of states (16 atoms, 98 k-points, 784-point k-mesh for the density of states, spin-polarised): 79 s on 16 vCPUs (Intel Xeon).", "r²SCAN+SOC single point with density of states (16 atoms, 98 k-points, 784-point k-mesh for the density of states): 1.9 min on 16 vCPUs (Intel Xeon).", "Together these used 3.8 vCPU-hours."]}}